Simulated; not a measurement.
{"series": "on α-cristobalite SiO₂(101) with 4.9 single silanols per nm²: a precursor of Si binds at O–H and loses Cl as HCl, helped by one NH₃ from the gas, which leaves bound to the hydrogen halide", "what_changes": "the rest of the precursor", "about": "These values are gathered from the members' own records, and the series may have further members that aren't given here. A pair of members is compared in the methods that have both. The methods disagree on it if two put it in opposite orders, each by more than any stated margin, and it's otherwise too close to tell if one is within that margin. Signs are counted likewise. A percentage is null where the mean size is within the margin. Agreement between methods doesn't show that they're right.", "quantities": [{"quantity": "the barrier from the lowest earlier minimum on the surface to the saddle, in eV", "methods_and_checks": ["Plane-wave PAW DFT on slabs in VASP 6.6.1, with no zero-point terms. A learned potential proposed the structures, r²SCAN+rVV10 converged them, and any other method is a single point on those. This sort of step missed our check against measurements. Against 4 measured apparent activation energies, of silanes with silica's OH and of water with Al–CH₃, with zero-point terms added, r²SCAN+rVV10 was off by 0.27 eV on average (31% of their mean size), and too low in 2. On the same structures the error was 0.26 eV (30%) in HSE06-D3(BJ), 0.28 eV (33%) in rev-vdW-DF2, 0.48 eV (56%) in RPBE. Of 5 differences over 0.3 eV between those cases, r²SCAN+rVV10 had the right sign in 3, and was off by 0.45 eV (55%) on average. One reference was measured in supercritical CO₂, and one is our slope through two measured rates. No barrier of a metal precursor, or on a nitride, was checked. As a rough test of energies, one molecule's ligand exchanges in r²SCAN+rVV10 released this share of a whole cycle's measured heat, which includes the film's condensation: 72% for Al₂O₃. These checks, and any counts of repeated searches, are from calculations in our DFT code, another code. On our DFT code's structures for 81 cases, VASP's barriers and energies differed from that code's by a mean 0.016 eV in r²SCAN+rVV10 (1.4% of their mean size), by 0.009 eV or less in HSE06-D3(BJ) and RPBE (under 1%), and by 0.031 eV in rev-vdW-DF2 (3%). In the 38 quickest of 64 cases that were repeated whole, r²SCAN+rVV10's values differed by a median 0.013 eV (1%). But three of those searches ended with another path or site, and had values up to fourfold, or 1.5 eV, apart. RPBE has no dispersion term, so can put a state that dispersion binds, as it does a large adsorbed molecule, far too high. The methods' agreement is therefore also counted without it. A value “on a cluster” is a hybrid's on the slab, corrected to the named method on a cluster that is cut from it, and so isn't independent of that hybrid's."], "members": [{"member": "SiCl₄", "r²SCAN+rVV10": 0.42, "CCSD(T) on a cluster": 0.45, "HSE06-D3(BJ)": 0.4, "rev-vdW-DF2": 0.39, "RPBE": 0.58, "ωB97M-V on a cluster": 0.38}, {"member": "SiMeCl₃", "r²SCAN+rVV10": 0.48, "CCSD(T) on a cluster": 0.52, "HSE06-D3(BJ)": 0.51, "rev-vdW-DF2": 0.45, "RPBE": 0.79, "ωB97M-V on a cluster": 0.45}, {"member": "Si₂Cl₆", "note": "Only a part of the step has a saddle."}], "agreement": {"margin": 0.03, "all methods but CCSD(T) on a cluster and RPBE and ωB97M-V on a cluster": {"on_each_member's_sign": {"agree": 2, "disagree": 0}, "on_each_pair's_order": {"agree": 1, "disagree": 0}}, "all methods": {"on_each_member's_sign": {"agree": 2, "disagree": 0}, "on_each_pair's_order": {"agree": 1, "disagree": 0}}, "HSE06-D3(BJ) against r²SCAN+rVV10": {"on_each_member's_sign": {"agree": 2, "disagree": 0}, "on_each_pair's_order": {"agree": 1, "disagree": 0}, "mean_difference": 0.005, "mean_absolute_difference_as_percent_of_the_mean_size": 5.6, "mean_absolute_difference_in_changes_between_members_as_percent_of_their_mean_size": 83.3}, "rev-vdW-DF2 against r²SCAN+rVV10": {"on_each_member's_sign": {"agree": 2, "disagree": 0}, "on_each_pair's_order": {"agree": 1, "disagree": 0}, "mean_difference": -0.03, "mean_absolute_difference_as_percent_of_the_mean_size": 6.7, "mean_absolute_difference_in_changes_between_members_as_percent_of_their_mean_size": 0.0}, "CCSD(T) on a cluster against r²SCAN+rVV10": {"on_each_member's_sign": {"agree": 2, "disagree": 0}, "on_each_pair's_order": {"agree": 1, "disagree": 0}, "mean_difference": 0.035, "mean_absolute_difference_as_percent_of_the_mean_size": 7.8, "mean_absolute_difference_in_changes_between_members_as_percent_of_their_mean_size": 16.7}, "RPBE against r²SCAN+rVV10": {"on_each_member's_sign": {"agree": 2, "disagree": 0}, "on_each_pair's_order": {"agree": 1, "disagree": 0}, "mean_difference": 0.235, "mean_absolute_difference_as_percent_of_the_mean_size": 52.2, "mean_absolute_difference_in_changes_between_members_as_percent_of_their_mean_size": 250.0}, "ωB97M-V on a cluster against r²SCAN+rVV10": {"on_each_member's_sign": {"agree": 2, "disagree": 0}, "on_each_pair's_order": {"agree": 1, "disagree": 0}, "mean_difference": -0.035, "mean_absolute_difference_as_percent_of_the_mean_size": 7.8, "mean_absolute_difference_in_changes_between_members_as_percent_of_their_mean_size": 16.7}}}, {"quantity": "the largest rise on the whole way from the reactants to the products, any desorption included, in eV", "methods_and_checks": ["Plane-wave PAW DFT on slabs in VASP 6.6.1, with no zero-point terms. A learned potential proposed the structures, r²SCAN+rVV10 converged them, and any other method is a single point on those. This sort of step missed our check against measurements. Against 4 measured apparent activation energies, of silanes with silica's OH and of water with Al–CH₃, with zero-point terms added, r²SCAN+rVV10 was off by 0.27 eV on average (31% of their mean size), and too low in 2. On the same structures the error was 0.26 eV (30%) in HSE06-D3(BJ), 0.28 eV (33%) in rev-vdW-DF2, 0.48 eV (56%) in RPBE. Of 5 differences over 0.3 eV between those cases, r²SCAN+rVV10 had the right sign in 3, and was off by 0.45 eV (55%) on average. One reference was measured in supercritical CO₂, and one is our slope through two measured rates. No barrier of a metal precursor, or on a nitride, was checked. As a rough test of energies, one molecule's ligand exchanges in r²SCAN+rVV10 released this share of a whole cycle's measured heat, which includes the film's condensation: 72% for Al₂O₃. These checks, and any counts of repeated searches, are from calculations in our DFT code, another code. On our DFT code's structures for 81 cases, VASP's barriers and energies differed from that code's by a mean 0.016 eV in r²SCAN+rVV10 (1.4% of their mean size), by 0.009 eV or less in HSE06-D3(BJ) and RPBE (under 1%), and by 0.031 eV in rev-vdW-DF2 (3%). In the 38 quickest of 64 cases that were repeated whole, r²SCAN+rVV10's values differed by a median 0.013 eV (1%). But three of those searches ended with another path or site, and had values up to fourfold, or 1.5 eV, apart. RPBE has no dispersion term, so can put a state that dispersion binds, as it does a large adsorbed molecule, far too high. The methods' agreement is therefore also counted without it. A value “on a cluster” is a hybrid's on the slab, corrected to the named method on a cluster that is cut from it, and so isn't independent of that hybrid's."], "members": [{"member": "SiCl₄", "r²SCAN+rVV10": 1.24, "CCSD(T) on a cluster": 1.19, "HSE06-D3(BJ)": 1.21, "rev-vdW-DF2": 1.14, "RPBE": 0.58, "ωB97M-V on a cluster": 1.28}, {"member": "SiMeCl₃", "r²SCAN+rVV10": 1.28, "CCSD(T) on a cluster": 1.23, "HSE06-D3(BJ)": 1.24, "rev-vdW-DF2": 1.17, "RPBE": 0.79, "ωB97M-V on a cluster": 1.31}, {"member": "Si₂Cl₆", "r²SCAN+rVV10": 0.82, "HSE06-D3(BJ)": 0.8, "rev-vdW-DF2": 0.79, "RPBE": 0.42, "ωB97M-V on a cluster": 0.85}], "agreement": {"margin": 0.03, "all methods but CCSD(T) on a cluster and RPBE and ωB97M-V on a cluster": {"on_each_member's_sign": {"agree": 3, "disagree": 0}, "on_each_pair's_order": {"agree": 2, "disagree": 0, "too_close_to_tell": 1}}, "all methods": {"on_each_member's_sign": {"agree": 3, "disagree": 0}, "on_each_pair's_order": {"agree": 2, "disagree": 0, "too_close_to_tell": 1}}, "HSE06-D3(BJ) against r²SCAN+rVV10": {"on_each_member's_sign": {"agree": 3, "disagree": 0}, "on_each_pair's_order": {"agree": 2, "disagree": 0, "too_close_to_tell": 1}, "mean_difference": -0.03, "mean_absolute_difference_as_percent_of_the_mean_size": 2.7, "mean_absolute_difference_in_changes_between_members_as_percent_of_their_mean_size": 4.3}, "rev-vdW-DF2 against r²SCAN+rVV10": {"on_each_member's_sign": {"agree": 3, "disagree": 0}, "on_each_pair's_order": {"agree": 2, "disagree": 0, "too_close_to_tell": 1}, "mean_difference": -0.08, "mean_absolute_difference_as_percent_of_the_mean_size": 7.2, "mean_absolute_difference_in_changes_between_members_as_percent_of_their_mean_size": 17.4}, "RPBE against r²SCAN+rVV10": {"on_each_member's_sign": {"agree": 3, "disagree": 0}, "on_each_pair's_order": {"agree": 3, "disagree": 0}, "mean_difference": -0.517, "mean_absolute_difference_as_percent_of_the_mean_size": 46.4, "mean_absolute_difference_in_changes_between_members_as_percent_of_their_mean_size": 56.5}, "ωB97M-V on a cluster against r²SCAN+rVV10": {"on_each_member's_sign": {"agree": 3, "disagree": 0}, "on_each_pair's_order": {"agree": 2, "disagree": 0, "too_close_to_tell": 1}, "mean_difference": 0.0333, "mean_absolute_difference_as_percent_of_the_mean_size": 3.0, "mean_absolute_difference_in_changes_between_members_as_percent_of_their_mean_size": 2.2}, "CCSD(T) on a cluster against r²SCAN+rVV10": {"on_each_member's_sign": {"agree": 2, "disagree": 0}, "on_each_pair's_order": {"agree": 1, "disagree": 0}, "mean_difference": -0.05, "mean_absolute_difference_as_percent_of_the_mean_size": 4.0, "mean_absolute_difference_in_changes_between_members_as_percent_of_their_mean_size": 0.0}}}, {"quantity": "the saddle's energy from the gas, in eV", "methods_and_checks": ["Plane-wave PAW DFT on slabs in VASP 6.6.1, with no zero-point terms. A learned potential proposed the structures, r²SCAN+rVV10 converged them, and any other method is a single point on those. This sort of step missed our check against measurements. Against 4 measured apparent activation energies, of silanes with silica's OH and of water with Al–CH₃, with zero-point terms added, r²SCAN+rVV10 was off by 0.27 eV on average (31% of their mean size), and too low in 2. On the same structures the error was 0.26 eV (30%) in HSE06-D3(BJ), 0.28 eV (33%) in rev-vdW-DF2, 0.48 eV (56%) in RPBE. Of 5 differences over 0.3 eV between those cases, r²SCAN+rVV10 had the right sign in 3, and was off by 0.45 eV (55%) on average. One reference was measured in supercritical CO₂, and one is our slope through two measured rates. No barrier of a metal precursor, or on a nitride, was checked. As a rough test of energies, one molecule's ligand exchanges in r²SCAN+rVV10 released this share of a whole cycle's measured heat, which includes the film's condensation: 72% for Al₂O₃. These checks, and any counts of repeated searches, are from calculations in our DFT code, another code. On our DFT code's structures for 81 cases, VASP's barriers and energies differed from that code's by a mean 0.016 eV in r²SCAN+rVV10 (1.4% of their mean size), by 0.009 eV or less in HSE06-D3(BJ) and RPBE (under 1%), and by 0.031 eV in rev-vdW-DF2 (3%). In the 38 quickest of 64 cases that were repeated whole, r²SCAN+rVV10's values differed by a median 0.013 eV (1%). But three of those searches ended with another path or site, and had values up to fourfold, or 1.5 eV, apart. RPBE has no dispersion term, so can put a state that dispersion binds, as it does a large adsorbed molecule, far too high. The methods' agreement is therefore also counted without it. A value “on a cluster” is a hybrid's on the slab, corrected to the named method on a cluster that is cut from it, and so isn't independent of that hybrid's."], "members": [{"member": "SiCl₄", "r²SCAN+rVV10": -0.8, "CCSD(T) on a cluster": -0.7, "HSE06-D3(BJ)": -0.87, "rev-vdW-DF2": -0.76, "RPBE": 0.43, "ωB97M-V on a cluster": -0.8}, {"member": "SiMeCl₃", "r²SCAN+rVV10": -0.77, "CCSD(T) on a cluster": -0.65, "HSE06-D3(BJ)": -0.8, "rev-vdW-DF2": -0.74, "RPBE": 0.56, "ωB97M-V on a cluster": -0.75}, {"member": "Si₂Cl₆", "note": "Only a part of the step has a saddle."}], "agreement": {"margin": 0.03, "all methods but CCSD(T) on a cluster and RPBE and ωB97M-V on a cluster": {"on_each_member's_sign": {"agree": 2, "disagree": 0}, "on_each_pair's_order": {"agree": 0, "disagree": 0, "too_close_to_tell": 1}}, "all methods": {"on_each_member's_sign": {"agree": 0, "disagree": 2}, "on_each_pair's_order": {"agree": 0, "disagree": 0, "too_close_to_tell": 1}}, "HSE06-D3(BJ) against r²SCAN+rVV10": {"on_each_member's_sign": {"agree": 2, "disagree": 0}, "on_each_pair's_order": {"agree": 0, "disagree": 0, "too_close_to_tell": 1}, "mean_difference": -0.05, "mean_absolute_difference_as_percent_of_the_mean_size": 6.4, "mean_absolute_difference_in_changes_between_members_as_percent_of_their_mean_size": 133.3}, "rev-vdW-DF2 against r²SCAN+rVV10": {"on_each_member's_sign": {"agree": 2, "disagree": 0}, "on_each_pair's_order": {"agree": 0, "disagree": 0, "too_close_to_tell": 1}, "mean_difference": 0.035, "mean_absolute_difference_as_percent_of_the_mean_size": 4.5, "mean_absolute_difference_in_changes_between_members_as_percent_of_their_mean_size": 33.3}, "CCSD(T) on a cluster against r²SCAN+rVV10": {"on_each_member's_sign": {"agree": 2, "disagree": 0}, "on_each_pair's_order": {"agree": 0, "disagree": 0, "too_close_to_tell": 1}, "mean_difference": 0.11, "mean_absolute_difference_as_percent_of_the_mean_size": 14.0, "mean_absolute_difference_in_changes_between_members_as_percent_of_their_mean_size": 66.7}, "RPBE against r²SCAN+rVV10": {"on_each_member's_sign": {"agree": 0, "disagree": 2}, "on_each_pair's_order": {"agree": 0, "disagree": 0, "too_close_to_tell": 1}, "mean_difference": 1.28, "mean_absolute_difference_as_percent_of_the_mean_size": 163.1, "mean_absolute_difference_in_changes_between_members_as_percent_of_their_mean_size": 333.3}, "ωB97M-V on a cluster against r²SCAN+rVV10": {"on_each_member's_sign": {"agree": 2, "disagree": 0}, "on_each_pair's_order": {"agree": 0, "disagree": 0, "too_close_to_tell": 1}, "mean_difference": 0.01, "mean_absolute_difference_as_percent_of_the_mean_size": 1.3, "mean_absolute_difference_in_changes_between_members_as_percent_of_their_mean_size": 66.7}}}, {"quantity": "the adsorption energy, in eV", "methods_and_checks": ["Plane-wave PAW DFT on slabs in VASP 6.6.1, with no zero-point terms. A learned potential proposed the structures, r²SCAN+rVV10 converged them, and any other method is a single point on those. This sort of step missed our check against measurements. Against 4 measured apparent activation energies, of silanes with silica's OH and of water with Al–CH₃, with zero-point terms added, r²SCAN+rVV10 was off by 0.27 eV on average (31% of their mean size), and too low in 2. On the same structures the error was 0.26 eV (30%) in HSE06-D3(BJ), 0.28 eV (33%) in rev-vdW-DF2, 0.48 eV (56%) in RPBE. Of 5 differences over 0.3 eV between those cases, r²SCAN+rVV10 had the right sign in 3, and was off by 0.45 eV (55%) on average. One reference was measured in supercritical CO₂, and one is our slope through two measured rates. No barrier of a metal precursor, or on a nitride, was checked. As a rough test of energies, one molecule's ligand exchanges in r²SCAN+rVV10 released this share of a whole cycle's measured heat, which includes the film's condensation: 72% for Al₂O₃. These checks, and any counts of repeated searches, are from calculations in our DFT code, another code. On our DFT code's structures for 81 cases, VASP's barriers and energies differed from that code's by a mean 0.016 eV in r²SCAN+rVV10 (1.4% of their mean size), by 0.009 eV or less in HSE06-D3(BJ) and RPBE (under 1%), and by 0.031 eV in rev-vdW-DF2 (3%). In the 38 quickest of 64 cases that were repeated whole, r²SCAN+rVV10's values differed by a median 0.013 eV (1%). But three of those searches ended with another path or site, and had values up to fourfold, or 1.5 eV, apart. RPBE has no dispersion term, so can put a state that dispersion binds, as it does a large adsorbed molecule, far too high. The methods' agreement is therefore also counted without it. A value “on a cluster” is a hybrid's on the slab, corrected to the named method on a cluster that is cut from it, and so isn't independent of that hybrid's."], "members": [{"member": "SiCl₄", "r²SCAN+rVV10": -1.22, "CCSD(T) on a cluster": -1.15, "HSE06-D3(BJ)": -1.27, "rev-vdW-DF2": -1.15, "RPBE": -0.15, "ωB97M-V on a cluster": -1.17}, {"member": "SiMeCl₃", "r²SCAN+rVV10": -1.25, "CCSD(T) on a cluster": -1.17, "HSE06-D3(BJ)": -1.3, "rev-vdW-DF2": -1.2, "RPBE": -0.24, "ωB97M-V on a cluster": -1.2}, {"member": "Si₂Cl₆", "r²SCAN+rVV10": -1.42, "HSE06-D3(BJ)": -1.5, "rev-vdW-DF2": -1.33, "RPBE": 0.05, "ωB97M-V on a cluster": -1.4}], "agreement": {"margin": 0.03, "all methods but CCSD(T) on a cluster and RPBE and ωB97M-V on a cluster": {"on_each_member's_sign": {"agree": 3, "disagree": 0}, "on_each_pair's_order": {"agree": 2, "disagree": 0, "too_close_to_tell": 1}}, "all methods": {"on_each_member's_sign": {"agree": 2, "disagree": 1}, "on_each_pair's_order": {"agree": 0, "disagree": 2, "too_close_to_tell": 1}}, "HSE06-D3(BJ) against r²SCAN+rVV10": {"on_each_member's_sign": {"agree": 3, "disagree": 0}, "on_each_pair's_order": {"agree": 2, "disagree": 0, "too_close_to_tell": 1}, "mean_difference": -0.06, "mean_absolute_difference_as_percent_of_the_mean_size": 4.6, "mean_absolute_difference_in_changes_between_members_as_percent_of_their_mean_size": 15.0}, "rev-vdW-DF2 against r²SCAN+rVV10": {"on_each_member's_sign": {"agree": 3, "disagree": 0}, "on_each_pair's_order": {"agree": 2, "disagree": 0, "too_close_to_tell": 1}, "mean_difference": 0.07, "mean_absolute_difference_as_percent_of_the_mean_size": 5.4, "mean_absolute_difference_in_changes_between_members_as_percent_of_their_mean_size": 20.0}, "RPBE against r²SCAN+rVV10": {"on_each_member's_sign": {"agree": 2, "disagree": 1}, "on_each_pair's_order": {"agree": 0, "disagree": 2, "too_close_to_tell": 1}, "mean_difference": 1.18, "mean_absolute_difference_as_percent_of_the_mean_size": 91.3, "mean_absolute_difference_in_changes_between_members_as_percent_of_their_mean_size": 230.0}, "ωB97M-V on a cluster against r²SCAN+rVV10": {"on_each_member's_sign": {"agree": 3, "disagree": 0}, "on_each_pair's_order": {"agree": 2, "disagree": 0, "too_close_to_tell": 1}, "mean_difference": 0.04, "mean_absolute_difference_as_percent_of_the_mean_size": 3.1, "mean_absolute_difference_in_changes_between_members_as_percent_of_their_mean_size": 15.0}, "CCSD(T) on a cluster against r²SCAN+rVV10": {"on_each_member's_sign": {"agree": 2, "disagree": 0}, "on_each_pair's_order": {"agree": 0, "disagree": 0, "too_close_to_tell": 1}, "mean_difference": 0.075, "mean_absolute_difference_as_percent_of_the_mean_size": 6.1, "mean_absolute_difference_in_changes_between_members_as_percent_of_their_mean_size": 33.3}}}, {"quantity": "the reaction energy, in eV", "methods_and_checks": ["Plane-wave PAW DFT on slabs in VASP 6.6.1, with no zero-point terms. A learned potential proposed the structures, r²SCAN+rVV10 converged them, and any other method is a single point on those. This sort of step missed our check against measurements. Against 4 measured apparent activation energies, of silanes with silica's OH and of water with Al–CH₃, with zero-point terms added, r²SCAN+rVV10 was off by 0.27 eV on average (31% of their mean size), and too low in 2. On the same structures the error was 0.26 eV (30%) in HSE06-D3(BJ), 0.28 eV (33%) in rev-vdW-DF2, 0.48 eV (56%) in RPBE. Of 5 differences over 0.3 eV between those cases, r²SCAN+rVV10 had the right sign in 3, and was off by 0.45 eV (55%) on average. One reference was measured in supercritical CO₂, and one is our slope through two measured rates. No barrier of a metal precursor, or on a nitride, was checked. As a rough test of energies, one molecule's ligand exchanges in r²SCAN+rVV10 released this share of a whole cycle's measured heat, which includes the film's condensation: 72% for Al₂O₃. These checks, and any counts of repeated searches, are from calculations in our DFT code, another code. On our DFT code's structures for 81 cases, VASP's barriers and energies differed from that code's by a mean 0.016 eV in r²SCAN+rVV10 (1.4% of their mean size), by 0.009 eV or less in HSE06-D3(BJ) and RPBE (under 1%), and by 0.031 eV in rev-vdW-DF2 (3%). In the 38 quickest of 64 cases that were repeated whole, r²SCAN+rVV10's values differed by a median 0.013 eV (1%). But three of those searches ended with another path or site, and had values up to fourfold, or 1.5 eV, apart. RPBE has no dispersion term, so can put a state that dispersion binds, as it does a large adsorbed molecule, far too high. The methods' agreement is therefore also counted without it. A value “on a cluster” is a hybrid's on the slab, corrected to the named method on a cluster that is cut from it, and so isn't independent of that hybrid's."], "members": [{"member": "SiCl₄", "r²SCAN+rVV10": -1.01, "HSE06-D3(BJ)": -1.08, "rev-vdW-DF2": -0.92, "RPBE": -0.39}, {"member": "SiMeCl₃", "r²SCAN+rVV10": -1.01, "HSE06-D3(BJ)": -1.09, "rev-vdW-DF2": -0.92, "RPBE": -0.42}, {"member": "Si₂Cl₆", "note": "In RPBE another of its products lies lower.", "r²SCAN+rVV10": -1.15, "HSE06-D3(BJ)": -1.25, "rev-vdW-DF2": -1.04, "RPBE": -0.13}], "agreement": {"margin": 0.03, "all methods but RPBE": {"on_each_member's_sign": {"agree": 3, "disagree": 0}, "on_each_pair's_order": {"agree": 2, "disagree": 0, "too_close_to_tell": 1}}, "all methods": {"on_each_member's_sign": {"agree": 3, "disagree": 0}, "on_each_pair's_order": {"agree": 0, "disagree": 2, "too_close_to_tell": 1}}, "HSE06-D3(BJ) against r²SCAN+rVV10": {"on_each_member's_sign": {"agree": 3, "disagree": 0}, "on_each_pair's_order": {"agree": 2, "disagree": 0, "too_close_to_tell": 1}, "mean_difference": -0.0833, "mean_absolute_difference_as_percent_of_the_mean_size": 7.9, "mean_absolute_difference_in_changes_between_members_as_percent_of_their_mean_size": 21.4}, "rev-vdW-DF2 against r²SCAN+rVV10": {"on_each_member's_sign": {"agree": 3, "disagree": 0}, "on_each_pair's_order": {"agree": 2, "disagree": 0, "too_close_to_tell": 1}, "mean_difference": 0.0967, "mean_absolute_difference_as_percent_of_the_mean_size": 9.1, "mean_absolute_difference_in_changes_between_members_as_percent_of_their_mean_size": 14.3}, "RPBE against r²SCAN+rVV10": {"on_each_member's_sign": {"agree": 3, "disagree": 0}, "on_each_pair's_order": {"agree": 0, "disagree": 2, "too_close_to_tell": 1}, "mean_difference": 0.743, "mean_absolute_difference_as_percent_of_the_mean_size": 70.3, "mean_absolute_difference_in_changes_between_members_as_percent_of_their_mean_size": 307.1}}}]}